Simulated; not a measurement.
{"formula": "Y3GaOS", "space_group": "P2_1/m", "property": "orbital make-up of the electronic states", "method": {"name": "r²SCAN, with Löwdin's projections of the states", "program": "our DFT code", "known_error": "In our tests on 61 crystals, our DFT code and VASP agreed within 0.05 eV on a centre and 1 point on a share nine times in ten, but another choice of orbitals often changes a share by 10 to 60% of itself, and typically moves a centre by 0.1 eV, or by 0.3 for an early metal's d and 0.7 for a metal's p."}, "notes": ["Our DFT code projects the states on free atoms' orbitals, made orthogonal by Löwdin's method, and our own script averages over energy, so counts and shares are approximate.", "A shell's centre is the mean energy of the middle 80% of its filled states, over all its element's atoms, and its marks are the means around their 10% and 90% points. Its count includes its share of the bonds, so a formally empty shell has one too.", "What a shell has below the lowest energy that is counted, as in the 2s bands of N, O and F, is left out, so its count can be short.", "Energies are from the Fermi level, and states are counted down to −12 eV, or −17 for Ga 4s. A shell may have gaps between its marks, so its centre is a mean and needn't be a level. Weight in a distant band can pull a mark far out, and the centre too.", "Densities of states are of both spins, and are converged to about 5%, except beside narrow peaks and in dips. Those at the Fermi level are averaged over about 0.1 eV, so beside a steep edge they take in its tail.", "The rest of the states lies in shells that aren't named, such as most elements' outer s, or in no orbital, as between the atoms. Most metals' empty p shells aren't projected on, so their neighbours' counts and shares take in part of that weight.", "The d shell of Y is wide enough to take in part of the neighbours' states, so its weight in the filled states and at the Fermi level can be too high."], "structure": {"cell": {"a": 8.464, "b": 3.845, "c": 8.648, "beta": 102.25}, "sites": [["Y", "2e", 0.084, 0.25, 0.327], ["Y", "2e", 0.3295, 0.25, 0.9903], ["Y", "2e", 0.6074, 0.25, 0.3575], ["Ga", "2e", 0.6727, 0.25, 0.7144], ["O", "2e", 0.5948, 0.25, 0.097], ["S", "2e", 0.1501, 0.25, 0.6589]], "relaxed_in": "r²SCAN", "starting_structure": "a calculated one from the Alexandria database"}, "values": {"filled_shells": {"Y 4d": {"electrons_per_atom": 1.7, "centre_eV": -3.03, "lower_mark_eV": -6.2, "upper_mark_eV": -0.5}, "Ga 4s": {"electrons_per_atom": 1.2, "centre_eV": -6.0, "lower_mark_eV": -6.9, "upper_mark_eV": -4.7}, "Ga 4p": {"electrons_per_atom": 2.6, "centre_eV": -1.26, "lower_mark_eV": -2.8, "upper_mark_eV": -0.6}, "O 2p": {"electrons_per_atom": 4.9, "centre_eV": -5.54, "lower_mark_eV": -6.4, "upper_mark_eV": -4.4}, "S 3p": {"electrons_per_atom": 4.7, "centre_eV": -4.88, "lower_mark_eV": -5.9, "upper_mark_eV": -4.1}}, "states_at_the_fermi_level_per_eV_per_atom": 0.32, "mean_states_per_eV_per_atom_in_ranges_from_the_fermi_level": {"−1.5 to 0 eV": 0.49, "−0.3 to 0 eV": 0.27, "0 to 0.3 eV": 0.37, "0 to 1.5 eV": 0.46}, "shares_at_the_fermi_level_percent": {"Y 4d": 75, "Ga 4p": 12, "O 2p": 2, "S 3p": 2, "the rest": 9}, "states_at_the_fermi_level_per_eV_per_atom_of_its_element": {"Y 4d": 0.48, "Ga 4s": 0.007, "Ga 4p": 0.23, "O 2p": 0.037, "S 3p": 0.031}}, "ground_state": {"method": "r²SCAN", "program": "our DFT code", "energy_above_hull_meV_per_atom": 88, "magnetic_order": "none"}, "notes_on_the_results": {"notes": ["Within 1.5 eV of the Fermi level the density of states, per eV and atom and averaged over about 0.1 eV, is highest (1.02) at −0.90 eV. It stays above half of that from −1.23 to −0.68 eV. Within 1.5 eV of the Fermi level it is lowest (0.18) at −0.40 eV."]}, "run_times": {"this_property": ["Our DFT code, r²SCAN single point with density of states (12 atoms, 225 k-points, 1,088-point k-mesh for the density of states): 65 s on 16 vCPUs (Intel Xeon)."]}}